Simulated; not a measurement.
{"formula": "Cu2PtF6", "space_group": "C2/c", "property": "relaxed structure and formation energy", "method": {"name": "r²SCAN+rVV10", "program": "dft", "known_error": "On layered crystals in our tests, it missed measured formation enthalpies by 0.08 eV per atom and volumes by 1.9% on average; but in 131 F-rich crystals, r²SCAN+rVV10, mostly without a U, made every volume smaller than the measured one, by 6% on average. Its competing phases and elements may have used any of our builds. Put on one zero, their energies agreed within 0.13 meV per atom in nine of ten, but about one magnetic run in fifty ended in another state."}, "notes": ["A learned potential took the relaxation's first steps, and DFT finished it. No distortion of lower symmetry was looked for, except any that an order of spins or orbitals brings, so the crystal may be unstable against one.", "The values with spin–orbit coupling rest on a further run, with no atom moved and the spins started along c. All the others leave it out.", "The hull is built from a list of measured and predicted phases of these elements, in the same method. Most of those were relaxed by a learned potential and then loosely by DFT, which in a few left the potential's cell as it was.", "In our tests the cohesive energies of 22 transition metals missed by 0.4 eV per atom on average, and a compound carries its elements' errors in proportion.", "The states at the Fermi level are averaged over about 0.1 eV.", "A label such as F1 counts that element's sites, in the structure's order.", "The formation energy is relative to fcc Cu, fcc Pt and F₂ molecules.", "Our list of phases has no other structure of this formula, so none was compared.", "Without a U, r²SCAN+rVV10 can turn an insulating oxide or halide with moments into a metal.", "r²SCAN+rVV10 can give a metal moments that are too large, or that the real one lacks, and can choose the wrong order."], "caution": "Some of these results are doubtful; see the notes after them.", "values": {"formation_energy_eV_per_atom": -1.575, "energy_above_hull_meV_per_atom": 97, "cohesive_energy_eV_per_atom": 3.76, "band_gap_eV": 0.0, "states_at_fermi_level_per_eV_per_atom": 0.36, "unenhanced_sommerfeld_coefficient_mJ_per_K2_per_mol_of_atoms": 0.85, "density_g_per_cm3": 6.52, "volume_Å3_per_atom": 12.35, "magnetic_order": "antiferromagnetic", "kind_of_order_is_decided_in_this_method": false, "net_moment_μB_per_formula_unit": 0.0, "formation_energy_with_spin_orbit_eV_per_atom": -1.579, "band_gap_with_spin_orbit_eV": 0.0, "states_at_fermi_level_with_spin_orbit_per_eV_per_atom": 0.37, "dimensions_of_bonding": 3, "is_polar": false, "nearest_neighbours_Å": {"Cu–F": 1.86, "Pt–F": 1.96}, "neighbours": {"Cu": "5 F (4 at 1.86 to 1.99 and 1 at 2.36 Å) [distorted CuF₅ square pyramid; 1 more F at 2.76 Å]", "Pt": "4 F (2 at 1.96 and 2 at 1.99 Å) and 2 Pt at 2.75 Å [PtF₄ square, angles 86 to 93°]", "F1": "1 Cu at 1.92 Å and 1 Pt at 1.96 Å (Cu–F–Pt 122°)", "F2": "1 Pt at 1.99 Å and 2 Cu at 1.99 and 2.36 Å", "F3": "2 Cu at 1.86 and 1.89 Å (159° apart)"}, "shortest_distances_of_other_pairs_Å": {"Cu–Cu": 3.33, "Cu–Pt": 3.4}, "lowest_mixture_of_other_formulas": [{"formula": "CuF2", "space_group": "P2_1/c", "share_of_atoms": 0.5, "formation_energy_eV_per_atom": -1.855, "structure_is_from": "the Materials Project"}, {"formula": "CuPtF6", "space_group": "P-1", "share_of_atoms": 0.444, "formation_energy_eV_per_atom": -1.676, "structure_is_from": "the Materials Project"}, {"formula": "Pt", "share_of_atoms": 0.056}], "energy_above_that_mixture_meV_per_atom": 97}, "structure": {"cell": {"a": 10.238, "b": 8.148, "c": 5.475, "beta": 103.28}, "sites": [["Cu", "8f", 0.1321, 0.1514, 0.1207], ["Pt", "4e", 0, 0.5158, 0.25], ["F", "8f", 0.136, 0.3417, 0.3296], ["F", "8f", 0.1355, 0.3056, 0.8396], ["F", "8f", 0.1225, 0.0282, 0.4081]], "relaxed_in": "r²SCAN+rVV10", "before_relaxation": {"source": "a calculated one from the Alexandria database", "space_group": "C2/c", "cell": {"a": 11.052, "b": 8.271, "c": 5.563, "beta": 105.74}, "sites": [["Cu", "8f", 0.1359, 0.1533, 0.1075], ["Pt", "4e", 0, 0.5069, 0.25], ["F", "8f", 0.1291, 0.3326, 0.3336], ["F", "8f", 0.1307, 0.3175, 0.839], ["F", "8f", 0.1356, 0.0089, 0.3704]]}}, "notes_on_the_results": {"notes": ["Through its 5 F, Cu shares an edge with 1 Cu, and corners with 2 Cu (Cu–F–Cu 159°) and 3 Pt. Through its 4 F, Pt shares corners with 6 Cu.", "The magnetic order is undecided, since the lowest states are too close to rank with confidence."]}, "run_times": {"relaxation_and_ground_state": ["The learned potential PET-MAD, first guess at the structure, which DFT may not use (18 atoms): 15 s on 4 vCPUs (AMD EPYC).", "r²SCAN+rVV10 single point, 21 runs: from 7 s (18 atoms, 147 k-points, light settings) to 27 s (36 atoms, 72 k-points, spin-polarised, light settings) on 16 vCPUs (AMD EPYC), summing to 5.4 min.", "r²SCAN+rVV10 relaxation, 4 runs (18 atoms, spin-polarised): from 44 s to 68 s (both of those: 180 k-points, 9 steps) on 16 vCPUs (AMD EPYC), summing to 3.8 min.", "r²SCAN+rVV10 single point with band energies (18 atoms, 448 k-points, bands at 534 k-points, spin-polarised): 73 s on 16 vCPUs (AMD EPYC).", "r²SCAN+rVV10 single point with density of states (18 atoms, 90 k-points, 720-point k-mesh for the density of states, spin-polarised): 51 s on 16 vCPUs (AMD EPYC).", "r²SCAN+rVV10+SOC single point with density of states (18 atoms, 90 k-points, 720-point k-mesh for the density of states): 1.9 min on 16 vCPUs (AMD EPYC).", "Together these used 3.5 vCPU-hours."]}}